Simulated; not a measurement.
{"formula": "Pd14AgZn", "space_group": "Amm2", "property": "magnetocrystalline anisotropy and orbital moments", "method": {"name": "r²SCAN with spin–orbit coupling, in the projected form, by second variation, summed by tetrahedra, without the spins' canting", "program": "dft", "known_error": "On 20 ferromagnetic metals in our tests, given their measured structures and orders, it had the measured easy direction for 16 and the anisotropy constant within a factor of two for 10, but another order can reverse its sign. r²SCAN has no unique form for spins that can tilt. On 60 random magnets with small cells, in the DFT code but with smearing, older PAW data and coarser k-meshes, the spin–orbit part in its multicollinear form, which we trust less, differed from the projected form's by a median of 21%, and had the other sign for 6."}, "notes": ["The anisotropy is for 0 K, and includes the dipolar energy. We haven't tested the orbital moments against measurements.", "An element's sites are numbered as they come in the structure."], "caution": "Some of these results are doubtful; see the notes after them.", "values": {"anisotropy_constant_MJ_per_m3": 0.08, "anisotropy_energy_meV_per_magnetic_atom": 0.0085, "easy_axis": "c", "hard_axis": "a", "direction_is_clear_of_the_k_point_error": false, "spin_magnetisation_T": 0.21, "orbital_moments_μB": {"spins along c": {"Pd1": 0.054, "Pd2": 0.057, "Pd3": 0.042, "Pd4": 0.036, "Pd5": 0.054, "Pd6": 0.029, "Pd7": 0.036}, "spins along b": {"Pd1": 0.059, "Pd2": 0.063, "Pd3": 0.044, "Pd4": 0.039, "Pd5": 0.052, "Pd6": 0.024, "Pd7": 0.032}}}, "structure": {"cell": {"a": 9.085, "b": 5.521, "c": 9.565}, "sites": [["Pd", "2a", 0, 0, 0], ["Pd", "2a", 0, 0, 0.4994], ["Pd", "4c", 0.2482, 0, 0.6649], ["Pd", "4c", 0.2543, 0, 0.1669], ["Pd", "4d", 0, 0.2493, 0.2498], ["Pd", "4e", 0.5, 0.2486, 0.5799], ["Pd", "8f", 0.2519, 0.2476, 0.4152], ["Ag", "2b", 0.5, 0, 0.8295], ["Zn", "2b", 0.5, 0, 0.3314]], "relaxed_in": "r²SCAN", "starting_structure": "a calculated one from the Alexandria database"}, "ground_state": {"method": "r²SCAN", "program": "dft", "energy_above_hull_meV_per_atom": 27, "magnetic_order": "ferromagnetic", "kind_of_order_is_decided_in_this_method": false}, "notes_on_the_results": {"notes": ["Spin–orbit coupling is added to the collinear state by second variation. In r²SCAN the spin moments within atomic spheres are Pd1 0.40, Pd2 0.42, Pd3 0.32, Pd4 0.31, Pd5 0.44, Pd6 0.22, Pd7 0.30 μB.", "The easiest direction comes out as c. Spins along b cost 0.0085 meV per magnetic atom more, and along a, the hardest, 0.0902. The barrier between the first two is K = 0.080 MJ/m³, to within about 0.138 from the k-points and how they are summed. K is too near its error, so which direction is easier isn't settled.", "In meV per magnetic atom, the energy along b less that along c is made of +0.0156 from spin–orbit coupling in second variation with smearing, −0.0070 from removing the smearing and +0.0000 from the dipolar fields between the atoms (without a sample's shape). Half the change in each element's spin–orbit energy is Pd +0.0135, Ag +0.0000, Zn +0.0000. That splits what two elements cause together equally between them, and would add up to the first part if second order were exact.", "Orbital moments are means over a site's atoms, projected on orthogonalised (Löwdin) atomic orbitals, in second variation, and positive where parallel to the atom's spin.", "The anisotropy field 2|K|/M would be 0.95 T and the hardness 1.49, but no field, magnetic hardness or energy product is given as a value, since K's sign isn't settled.", "The dipolar part is summed over the spin density of the run without spin–orbit coupling. It leaves out each atom's field on itself, taking an atom to be all the points that lie nearest to it.", "In its projected form, r²SCAN sees the spin density only along the direction that is being tested, so a tilt of the spins away from that direction has no exchange field. Symmetry lets the spins cant when they lie along some of these directions. The projected form leaves out the energy of that canting, which can exceed the whole anisotropy, and reverse its sign.", "The finest k-mesh has 5,292 points. The directions' energies are summed on it by tetrahedra, which have no smearing but converge more slowly with the k-mesh. The density, the spin and orbital moments and the elements' shares have a Gaussian smearing of 0.1 eV. The PAW data and the cutoff, of 462 eV, are the defaults of the DFT code.", "The remaining notes are on the crystal's structure and ground state.", "The magnetic order is undecided, since the lowest states are too close to rank with confidence. DFT often gives a metal weak moments that the real one lacks, so this one's may not be real."]}, "run_times": {"this_property": ["r²SCAN single point (16 atoms, 196 k-points, spin-polarised): 74 s on 8 vCPUs (Intel Xeon).", "NumPy and SciPy, dipolar sum over the spin density: 9 s on 8 vCPUs (Intel Xeon).", "r²SCAN single point with force-theorem magnetic anisotropy, continued from the converged state, 2 runs (16 atoms, 196 k-points, spin-polarised): 14 min (1,568-point k-mesh for the non-self-consistent bands) and 31 min (5,292-point k-mesh for the non-self-consistent bands) on 8 vCPUs (Intel Xeon).", "Together these used 6.3 vCPU-hours."]}}